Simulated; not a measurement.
{"formula": "Li2ZrWN4", "space_group": "Pmn2_1", "property": "relaxed structure and formation energy", "method": {"name": "r²SCAN", "program": "dft", "known_error": "On compounds other than oxides and halides in our tests, it missed measured formation enthalpies by 0.06 eV per atom and volumes by 1.6% on average. Its competing phases and elements may have used any of our builds. Put on one zero, their energies agreed within 0.13 meV per atom in nine of ten, but about one magnetic run in fifty ended in another state."}, "notes": ["A learned potential took the relaxation's first steps, and DFT finished it. No distortion of lower symmetry was looked for, except any that an order of spins or orbitals brings, so the crystal may be unstable against one.", "The values with spin–orbit coupling rest on a further run, with no atom moved. All the others leave it out.", "The hull is built from a list of measured and predicted phases of these elements, in the same method. Most of those were relaxed by a learned potential and then loosely by DFT, which in a few left the potential's cell as it was.", "In our tests the cohesive energies of 22 transition metals missed by 0.4 eV per atom on average, and a compound carries its elements' errors in proportion.", "A label such as N1 counts that element's sites, in the structure's order.", "The formation energy is relative to bcc Li, ω-Zr (lower in r²SCAN than its usual form), bcc W and N₂ molecules.", "Our list of phases has no other structure of this formula, so none was compared.", "The gap in r²SCAN is typically 20 to 30% too narrow, by our tests."], "values": {"formation_energy_eV_per_atom": -1.108, "energy_above_hull_meV_per_atom": 15, "cohesive_energy_eV_per_atom": 5.6, "band_gap_eV": 2.48, "gap_is_direct": false, "least_direct_gap_eV": 2.76, "density_g_per_cm3": 5.92, "volume_Å3_per_atom": 12.1, "magnetic_order": "none", "formation_energy_with_spin_orbit_eV_per_atom": -1.101, "band_gap_with_spin_orbit_eV": 2.45, "least_direct_gap_with_spin_orbit_eV": 2.72, "dimensions_of_bonding": 3, "is_polar": true, "nearest_neighbours_Å": {"W–N": 1.86, "Li–N": 2.07, "Zr–N": 2.08}, "neighbours": {"Li": "5 N at 2.07 to 2.34 Å [LiN₅ trigonal bipyramid]", "Zr": "5 N at 2.08 to 2.26 Å, 4 W (1 at 2.99, 1 at 3.26 and 2 at 3.45 Å) and 4 Li (2 at 3.06 and 2 at 3.07 Å) [ZrN₅ trigonal bipyramid]", "W": "5 N (4 at 1.86 to 1.90 and 1 at 2.53 Å), 4 Li (2 at 2.83 and 2 at 3.11 Å) and 4 Zr (1 at 2.99, 1 at 3.26 and 2 at 3.45 Å)", "N1": "2 W at 1.86 and 2.53 Å, 2 Li at 2.07 Å and 1 Zr at 2.12 Å", "N2": "1 W at 1.90 Å, 2 Zr at 2.18 and 2.26 Å and 2 Li at 2.34 Å", "N3": "1 W at 1.89 Å, 3 Li (1 at 2.08, 1 at 2.12 and 1 at 2.28 Å) and 1 Zr at 2.08 Å"}, "shortest_distances_of_other_pairs_Å": {"Li–Li": 2.9}, "lowest_mixture_of_other_formulas": [{"formula": "LiZr2N3", "space_group": "Immm", "share_of_atoms": 0.375, "formation_energy_eV_per_atom": -1.701, "structure_is_by_analogy": true}, {"formula": "Li5W7N12", "space_group": "P-31m", "share_of_atoms": 0.365, "formation_energy_eV_per_atom": -0.815, "structure_is_from": "our own calculations"}, {"formula": "Li6WN4", "space_group": "P4_2/nmc", "share_of_atoms": 0.204, "formation_energy_eV_per_atom": -0.914, "structure_is_from": "the Materials Project"}, {"formula": "N2", "space_group": "Pa-3", "share_of_atoms": 0.056, "formation_energy_eV_per_atom": -0.016, "structure_is_from": "the Materials Project"}], "energy_above_that_mixture_meV_per_atom": 15}, "structure": {"cell": {"a": 6.884, "b": 6.413, "c": 4.386}, "sites": [["Li", "4b", 0.2434, 0.1478, 0], ["Zr", "2a", 0, 0.6646, 0.0015], ["W", "2a", 0, 0.3174, 0.458], ["N", "2a", 0, 0.3345, 0.0351], ["N", "2a", 0, 0.6121, 0.5109], ["N", "4b", 0.2371, 0.1756, 0.5178]], "relaxed_in": "r²SCAN", "before_relaxation": {"source": "a calculated one from the Alexandria database", "space_group": "Pmn2_1", "cell": {"a": 6.935, "b": 6.482, "c": 4.43}, "sites": [["Li", "4b", 0.245, 0.1485, 0], ["Zr", "2a", 0, 0.6636, 0.0002], ["W", "2a", 0, 0.3187, 0.4567], ["N", "2a", 0, 0.3344, 0.0338], ["N", "2a", 0, 0.6131, 0.51], ["N", "4b", 0.2373, 0.1758, 0.5164]]}}, "notes_on_the_results": {"notes": ["Through its 5 N, Li shares edges with 2 Li, 2 Zr and 2 W, and corners with 4 Li (Li–N–Li 98 to 170°), 2 Zr and 2 W. Through its 5 N, Zr shares edges with 4 Li and 2 W, and corners with 4 Li, 2 Zr (Zr–N–Zr 163°) and 2 W. Through its 5 N, W shares edges with 4 Li and 2 Zr, and corners with 4 Li, 2 Zr and 2 W (W–N–W 174°).", "No moments survive from a start with parallel spins.", "The band gap is indirect, from the zone-boundary point k = (0.5, 0, 0.5) to a point near k = (0, 0.09, 0.24). The least direct gap lies at a point near k = (0, 0.22, 0.18). Here k is in the reciprocal axes of the conventional cell."]}, "run_times": {"relaxation_and_ground_state": ["The learned potential PET-MAD, first guess at the structure, which DFT may not use (16 atoms): 12 s on 4 vCPUs (Intel Xeon).", "r²SCAN single point, 3 runs (16 atoms): from 19 s (45 k-points) to 46 s (192 k-points) on 4 vCPUs (Intel Xeon), summing to 1.7 min.", "r²SCAN relaxation (16 atoms, 48 k-points, 8 steps): 34 s on 4 vCPUs (Intel Xeon).", "r²SCAN single point with band energies (16 atoms, 48 k-points, bands at 88 k-points): 11 s on 16 vCPUs (Intel Xeon).", "r²SCAN single point with band energies, 3 runs (16 atoms, 48 k-points): from 18 s (bands at 25 k-points) to 35 s (bands at 62 k-points) on 4 vCPUs (Intel Xeon), summing to 71 s.", "r²SCAN+SOC single point with band energies (16 atoms, 45 k-points, bands at 15 k-points): 21 s on 16 vCPUs (Intel Xeon).", "Together these used 23 vCPU-minutes."]}}